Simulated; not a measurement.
{"material": "amorphous C₆₉H₃₁ at 2.540 g/cm³", "family": "covalent amorphous films", "design": {"base": "C", "second": "H", "second_percent": 31, "third": null, "third_percent": 0, "fourth": null, "fourth_percent": 0, "packing": 92}, "nominal_atomic_percent": {"C": 69.0, "H": 31.0}, "method": "One cell of this glass, which learned potentials quenched from the melt and DFT then relaxed. One cell's values scatter about the glass's. Springs hindered gas molecules from forming while it was hot, and where there is Si they also hinder any O from bonding to C or H. The density is an input. So fast a quench leaves far more dangling bonds than a real film has, and the composition may really crystallise or unmix. VASP then calculated the cells in r²SCAN+rVV10 at one k-point, without spin. A cell counts as relaxed if no force is over 0.15 eV/Å. A learned potential proposes how the ions follow a strain or a field, and directions in which it slides are pinned. That can leave one cell's modulus a fifth too high. The moduli are Voigt's averages, an upper bound. Neighbours are counted within 0.4 Å of the sum of their covalent radii but not across four-membered rings, and their means are over the atoms other than hydrogen. The mean bond length averages each kind of bond's median, and leaves out bonds to hydrogen. The formation energy is from the elements' crystals and molecules, whose runs had their own cutoff and k-meshes, with no correction. The electrons' responses are plain r²SCAN's. The spectrum is of independent electrons on a finer mesh, with the empty bands raised by HSE06's shift. The index is at 633 nm, from ε∞ in a finite field, with that spectrum's dispersion. A defect's absorption can pull a cell's index below √ε∞.", "check_against_measurements": {"summary": "Against measurements on deposited films, at their measured densities, this method's mean error, and its root-mean-square error in a change, were: Young's modulus 15% high and 31% (9 cases, and 4 with no value); index 31% high and 76% (10 cases, and 7 with no value); dielectric constant κ 4% low and 23% (13 cases, and 1 with no value). Over amorphous materials of all sorts, they were 1% high and 2% for 50 bond lengths, and 1% high and 13% for 53 coordination numbers. The index did no better than predicting no change. No formation energy or thermal conductivity was compared.", "properties": {"Young's modulus": {"bar": "missed, with an error in a change of 31%, against a bar of 22% and 143% for predicting no change", "least_change_taken_as_resolved": "37%"}, "dielectric constant κ": {"bar": "missed, with an error in a change of 23%, against a bar of 15% and 40% for predicting no change", "least_change_taken_as_resolved": "27%"}, "mean bond length": {"bar": "missed, with an error in a change of 2.7% among films, against a bar of 2% and 22% for predicting no change", "least_change_taken_as_resolved": "4%"}, "mean coordination number": {"bar": "missed, with an error in a change of 13% (15% among films), against a bar of 10% and 69% for predicting no change", "least_change_taken_as_resolved": "17%"}}, "failed": {"refractive index": "an error in a change of 76%, against a bar of 3.5% and 18% for predicting no change"}}, "atoms_in_the_cell": {"C": 89, "H": 40}, "density_g_per_cm3": 2.54, "youngs_modulus_gpa": 400.741, "mean_coordination": 3.551, "mean_bond_length_angstrom": 1.491, "formation_energy_ev_per_atom": 0.302, "pressure_gpa": 20.157, "bulk_modulus_gpa": 246.695, "shear_modulus_gpa": 163.001, "hse06_gap_between_levels_at_gamma_ev": 0.439, "failures": ["It gave no response to a field. Its gap in r²SCAN is under 0.25 eV, which is too narrow for a finite field."], "structure_from_the_learned_potential": {"cubic_cell_side_angstrom": 8.984, "positions_angstrom": {"C": [[0.196, 7.194, 2.068], [1.293, 5.19, 2.919], [6.081, 3.455, 2.499], [2.534, 4.608, 5.085], [5.35, 1.706, 8.275], [7.523, 4.256, 0.751], [1.361, 3.24, 7.645], [7.838, 2.766, 7.14], [1.997, 2.787, 1.847], [0.173, 2.18, 4.926], [0.766, 7.286, 0.706], [3.708, 4.066, 8.276], [5.221, 5.712, 3.588], [0.059, 6.682, 8.672], [5.707, 4.09, 7.061], [3.844, 1.483, 7.972], [3.261, 7.377, 2.18], [3.481, 1.039, 6.708], [4.647, 6.67, 5.917], [0.594, 2.994, 1.28], [3.588, 3.8, 5.751], [8.679, 3.126, 2.524], [3.076, 2.211, 3.925], [8.915, 3.738, 7.772], [2.443, 7.32, 3.43], [2.432, 3.122, 3.154], [8.908, 4.044, 0.3], [8.93, 1.937, 3.444], [0.46, 1.729, 0.492], [6.359, 4.691, 3.402], [8.938, 0.045, 7.384], [1.433, 1.841, 8.321], [2.804, 1.694, 8.856], [2.835, 1.886, 1.245], [5.502, 6.378, 4.923], [1.765, 8.675, 5.339], [3.98, 4.893, 3.047], [5.796, 1.894, 6.096], [7.231, 7.686, 6.21], [8.96, 4.448, 3.256], [3.352, 6.265, 1.186], [7.79, 6.427, 2.163], [4.469, 1.393, 5.671], [7.223, 0.574, 2.085], [8.579, 8.178, 6.34], [2.174, 0.507, 6.418], [6.849, 1.791, 5.307], [7.36, 3.144, 1.811], [2.957, 6.746, 8.777], [2.215, 8.753, 3.937], [3.907, 5.118, 1.561], [8.916, 5.042, 6.953], [1.16, 0.747, 7.358], [8.092, 1.282, 0.189], [7.102, 1.774, 1.128], [1.101, 6.649, 3.21], [2.524, 4.55, 3.581], [7.181, 5.77, 0.971], [4.359, 4.099, 0.645], [5.603, 1.876, 0.734], [6.85, 0.896, 4.283], [3.534, 0.803, 1.952], [5.718, 0.29, 3.844], [2.675, 8.544, 1.489], [7.918, 6.333, 4.4], [6.971, 8.051, 8.553], [2.056, 7.898, 0.275], [4.258, 4.077, 7.042], [4.216, 7.356, 8.273], [4.458, 0.388, 4.511], [8.003, 0.14, 8.451], [7.953, 0.811, 3.359], [5.017, 7.269, 7.167], [4.944, 0.815, 1.61], [5.846, 0.284, 2.447], [7.742, 5.399, 3.284], [6.331, 7.842, 7.229], [0.575, 7.945, 5.394], [2.272, 4.303, 8.329], [3.301, 0.783, 3.559], [6.892, 6.81, 5.122], [5.199, 3.224, 1.244], [7.943, 2.718, 5.62], [0.721, 6.061, 7.655], [7.578, 6.593, 8.756], [3.754, 2.606, 5.113], [2.149, 5.787, 7.844], [0.338, 6.771, 4.526], [6.164, 2.673, 7.292]], "H": [[1.582, 4.211, 5.395], [1.759, 8.847, 1.974], [0.827, 6.01, 5.129], [6.395, 4.204, 4.372], [8.486, 8.892, 3.667], [0.443, 4.969, 0.441], [7.68, 3.694, 5.222], [6.863, 3.966, 8.944], [1.307, 0.091, 3.446], [6.13, 4.445, 6.132], [7.2, 6.061, 7.907], [8.984, 8.202, 2.395], [8.132, 1.779, 7.368], [2.959, 6.778, 4.201], [0.832, 0.891, 1.088], [0.331, 1.201, 5.331], [7.082, 7.201, 2.45], [4.213, 8.412, 4.954], [0.337, 4.752, 6.0], [3.606, 6.512, 5.786], [1.089, 2.711, 5.09], [4.609, 7.996, 0.067], [1.703, 3.077, 6.643], [7.668, 8.745, 1.552], [5.399, 6.502, 2.863], [1.854, 8.523, 8.41], [2.666, 5.82, 6.91], [6.261, 8.257, 0.352], [0.877, 1.533, 3.081], [1.475, 5.131, 1.856], [6.021, 4.767, 7.843], [6.095, 5.843, 1.068], [2.494, 5.629, 5.396], [4.361, 3.9, 3.188], [0.092, 4.174, 4.29], [7.917, 5.366, 6.724], [4.28, 7.626, 2.471], [5.772, 0.746, 7.999], [5.824, 2.64, 3.181], [2.034, 4.333, 0.388]]}}, "structure_relaxed_by_dft": {"cubic_cell_side_angstrom": 8.984, "positions_angstrom": {"C": [[0.186, 7.203, 2.066], [1.285, 5.194, 2.914], [6.071, 3.449, 2.509], [2.524, 4.624, 5.07], [5.366, 1.705, 8.268], [7.518, 4.249, 0.751], [1.364, 3.221, 7.657], [7.845, 2.76, 7.142], [1.996, 2.794, 1.835], [0.17, 2.194, 4.936], [0.756, 7.299, 0.692], [3.715, 4.084, 8.269], [5.221, 5.734, 3.579], [0.053, 6.675, 8.658], [5.722, 4.094, 7.063], [3.86, 1.474, 7.967], [3.256, 7.375, 2.182], [3.491, 1.061, 6.697], [4.631, 6.666, 5.915], [0.586, 2.995, 1.285], [3.603, 3.827, 5.731], [8.673, 3.125, 2.533], [3.089, 2.217, 3.924], [8.925, 3.73, 7.781], [2.439, 7.318, 3.431], [2.444, 3.118, 3.145], [8.91, 4.033, 0.308], [8.928, 1.936, 3.46], [0.464, 1.718, 0.51], [6.356, 4.7, 3.402], [8.94, 0.024, 7.395], [1.44, 1.827, 8.34], [2.814, 1.672, 8.865], [2.838, 1.876, 1.249], [5.497, 6.393, 4.918], [1.773, 8.672, 5.345], [3.983, 4.91, 3.04], [5.805, 1.897, 6.095], [7.214, 7.678, 6.211], [8.952, 4.455, 3.255], [3.344, 6.275, 1.183], [7.783, 6.437, 2.156], [4.474, 1.406, 5.657], [7.236, 0.572, 2.088], [8.572, 8.176, 6.338], [2.182, 0.508, 6.412], [6.858, 1.773, 5.318], [7.354, 3.141, 1.82], [2.945, 6.761, 8.777], [2.223, 8.749, 3.938], [3.916, 5.131, 1.555], [8.918, 5.026, 6.947], [1.171, 0.729, 7.367], [8.09, 1.27, 0.2], [7.099, 1.774, 1.135], [1.091, 6.659, 3.205], [2.518, 4.557, 3.573], [7.175, 5.76, 0.969], [4.373, 4.109, 0.64], [5.608, 1.865, 0.737], [6.854, 0.875, 4.286], [3.54, 0.79, 1.96], [5.732, 0.264, 3.848], [2.669, 8.547, 1.502], [7.912, 6.34, 4.398], [6.962, 8.028, 8.549], [2.051, 7.911, 0.278], [4.267, 4.098, 7.032], [4.218, 7.35, 8.273], [4.461, 0.376, 4.515], [8.008, 0.112, 8.466], [7.963, 0.8, 3.363], [5.0, 7.27, 7.163], [4.947, 0.8, 1.601], [5.847, 0.276, 2.451], [7.736, 5.414, 3.278], [6.32, 7.827, 7.223], [0.562, 7.961, 5.389], [2.275, 4.294, 8.328], [3.314, 0.778, 3.566], [6.878, 6.825, 5.107], [5.192, 3.221, 1.25], [7.937, 2.723, 5.622], [0.719, 6.044, 7.656], [7.567, 6.574, 8.752], [3.786, 2.63, 5.096], [2.154, 5.786, 7.845], [0.331, 6.785, 4.521], [6.179, 2.684, 7.296]], "H": [[1.576, 4.23, 5.409], [1.761, 8.84, 1.996], [0.806, 6.014, 5.126], [6.394, 4.221, 4.377], [8.502, 8.887, 3.672], [0.444, 4.957, 0.455], [7.668, 3.699, 5.223], [6.865, 3.958, 8.937], [1.313, 0.097, 3.459], [6.148, 4.444, 6.129], [7.193, 6.029, 7.909], [8.976, 8.217, 2.385], [8.181, 1.784, 7.359], [2.961, 6.773, 4.197], [0.817, 0.901, 1.141], [0.351, 1.226, 5.362], [7.066, 7.213, 2.431], [4.212, 8.398, 4.948], [0.337, 4.728, 5.995], [3.587, 6.529, 5.773], [1.075, 2.752, 5.073], [4.627, 7.973, 0.077], [1.707, 3.041, 6.652], [7.658, 8.733, 1.55], [5.405, 6.525, 2.853], [1.861, 8.573, 8.425], [2.672, 5.816, 6.913], [6.251, 8.245, 0.349], [0.885, 1.546, 3.109], [1.476, 5.13, 1.849], [6.019, 4.799, 7.83], [6.089, 5.824, 1.077], [2.488, 5.654, 5.36], [4.36, 3.923, 3.189], [0.084, 4.195, 4.294], [7.918, 5.355, 6.719], [4.276, 7.623, 2.475], [5.806, 0.752, 7.99], [5.803, 2.652, 3.207], [2.043, 4.316, 0.39]]}}, "run_times": ["melt and quenches on learned NEPs in LAMMPS, and an anneal on PET-MAD-S 1.6, 6 runs (129 atoms): 9,433 to 9,803 s each on 4 vCPUs (AMD EPYC).", "r²SCAN+rVV10 relaxation in VASP, 5 runs (129 atoms): 426 to 722 s each on 16 vCPUs (AMD EPYC).", "r²SCAN response to a field in VASP, with no result, 2 runs: 44 to 55 s each on 16 vCPUs (Intel Xeon).", "r²SCAN+rVV10 elastic constants in VASP, 5 runs (129 atoms): 650 to 884 s each on 16 vCPUs (AMD EPYC, Intel Xeon).", "HSE06 levels in VASP, 4 runs (129 atoms): 90 to 423 s each on 16 vCPUs (AMD EPYC, Intel Xeon).", "r²SCAN optical spectrum in VASP, 4 runs (129 atoms): 236 to 652 s each on 16 vCPUs (AMD EPYC, Intel Xeon).", "r²SCAN response to a field in VASP, 2 runs (129 atoms): 819 to 1,237 s each on 16 vCPUs (AMD EPYC, Intel Xeon).", "r²SCAN+rVV10 force constants in VASP, 2 runs (129 atoms): 536 to 716 s each on 16 vCPUs (AMD EPYC, Intel Xeon)."]}